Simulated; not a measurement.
{"formula": "YZnPO", "space_group": "R-3m", "property": "vacancy", "of": {"defect": "O vacancy", "charge": 0}, "method": {"name": "r²SCAN supercell, relaxed in a fixed cell", "program": "dft", "known_error": "In 25 pure metals the vacancy's energy was 0.3 eV from the measured one on average and up to 1.1 eV off, and O's in twelve oxides 0.8 eV and up to 1.9; no alloy or metallic compound was checked, and of magnetic compounds only two oxides, whose O vacancies were 0.3 and 0.9 eV too high."}, "notes": ["It is in a supercell of 64 atoms that repeats every 10.3 Å.", "In the compound the chemical potential of O is at most its element's, and wherever it is lower, the vacancy costs less by as much.", "Only the neutral defect was calculated, though in a crystal with a gap a charged one may cost less.", "The remaining notes are on the crystal's structure and ground state.", "The gap in r²SCAN is typically 20 to 30% too narrow, by our tests."], "caution": "The crystal's structure or ground state is in some doubt; see the notes after the results.", "values": {"formation_energy_with_its_atom_put_in_its_element_eV": 6.49, "the_same_with_no_atom_moved_eV": 6.67, "element_as": "O₂ molecules", "change_of_net_moment_muB": 0.0}, "structure": {"cell": {"a": 3.875, "c": 30.299}, "sites": [["Y", "6c", 0, 0, 0.1203], ["Zn", "6c", 0, 0, 0.3037], ["P", "6c", 0, 0, 0.3877], ["O", "6c", 0, 0, 0.1945]], "relaxed_in": "r²SCAN", "starting_structure": "a calculated one from the Materials Project"}, "ground_state": {"method": "r²SCAN", "program": "dft", "energy_above_hull_meV_per_atom": 0, "magnetic_order": "none"}, "notes_on_the_results": {"notes": ["Relaxing moves the nearest atoms: 4 Y by 0.08 Å outwards on average.", "The crystal's gap in r²SCAN is 1.56 eV, and the vacancy leaves 2.0 electrons in it, about 0.4 eV above the valence band.", "A learned potential (PET-OMat) gave DFT its first guess, and found no other low minimum by pushing the atoms around this vacancy.", "The remaining notes are on the crystal's structure and ground state.", "Learned potentials relaxed some other structures of this formula and put them higher, and DFT didn't calculate them, so one may still be lower."]}, "run_times": {"this_property": ["The learned potential PET-OMat, relaxations of a supercell with a vacancy (63 atoms, 1 defect position): 28 s on 16 vCPUs (Intel Xeon).", "r²SCAN relaxation in a fixed cell, 2 runs (8 k-points): 24 s (64 atoms, 4 steps) and 35 s (63 atoms, 5 steps) on 16 vCPUs (AMD EPYC).", "r²SCAN single point, 4 runs (63 atoms): from 17 s (8 k-points) to 54 s (8 k-points, spin-polarised) on 16 vCPUs (AMD EPYC), summing to 2.5 min.", "r²SCAN single point, 2 runs (8 atoms): 9 s (64 k-points) and 17 s (216 k-points) on 4 vCPUs (AMD EPYC).", "Together these used 65 vCPU-minutes.", "Its runs, timed or not, include those on the perfect crystal, but not any shared ones behind its element's energy."]}}